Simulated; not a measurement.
{"material": "amorphous La₂O₃", "defect": "interstitial C", "method": "These results are calculated by density functional theory, in the hybrid HSE06 unless a key names another functional. The film is modelled by 6 periodic cells, with no surface, which were chosen from 9 for a low energy and a wide gap. First the learned potential PET-MAD-S 1.6 quenched them from the melt at about 400 K/ps, with springs to keep hot anions from pairing. r²SCAN then aged each by keeping whichever of over 100 local disturbances lowered it, and r²SCAN+rVV10 relaxed it to zero stress. Plain r²SCAN then relaxed its atoms once more. Each site is a random hollow of a cell. The film only relaxes about the defect, and isn't melted or annealed with it, so an impurity that was there during growth may be bonded otherwise. The search can move the defect by a bond or more, and to another place at each charge. Our plane-wave PAW DFT code relaxed each charge at fixed volume and spin, first in r²SCAN (500 eV) from distorted starts and from the neighbouring charges' structures, and then in HSE06 (450 eV) from the best of those, at Γ. Spin–orbit coupling and zero-point motion are left out. Charged cells have Kumagai and Oba's correction, and vertical levels that of Gake et al., both in our own code, with the film's dielectric constants from perturbation theory in r²SCAN, at Γ in one to three of its cells.", "known_error": "In our tests, mostly on vacancies, H and main-group guests in oxides and nitrides, a site's thermodynamic level in HSE06 moved by 0.05 eV in VASP at the same structures (root mean square), by 0.2 in a cell four times as large, and by 0.2 with 60% more starts, which moved a mean of six sites by 0.1. Most hardly moved, and a few by 1 eV or more. Those starts moved HSE06's vertical levels by 0.4 eV, and formation energies in both HSE06 and r²SCAN by 0.2, apart from two sites in Si₃N₄. Where we compared them, HSE06's gaps of such cells lay from about 1.5 eV under measured ones (SiO₂ and AlN) to about 1 over (Nb₂O₅), so whether a level near an edge is in a real film's gap isn't settled.", "check_against_measurements": "In HSE06, eleven vertical levels in amorphous oxides were 0.9 eV from measured absorption, photoemission and detrapping energies (root mean square), which misses our bar of 0.6, though an absorption also has the attraction that these leave out. The error in a change was 1.2 eV, against 2.1 for predicting none. HSE06's thermodynamic levels in two silicate glasses failed against redox potentials in melts: under 80% of pairs were in order, and changes were worse than predicting none. A melt compensates each charge and these cells don't, and the errors follow the defect's charge, by about 1 eV for each unit.", "definitions": "A level is the Fermi level at which two relaxed charges are equal in energy, whatever barrier lies between them. A vertical level keeps the atoms of its first charge, and has no attraction between electron and hole. Each method's edges are its own highest filled and lowest empty levels of the same cell with nothing added. They can be tail states, and they and the film's own traps can lie on the miscoordinated atoms that a fast quench leaves. U is the level at which a charge gains an electron less that at which it loses one. It is given only at sites where every carrier is on or beside the defect, and the spin on the C changes in both steps with no bond between anions made or broken, so its mean needn't be the difference of the mean levels. A carrier counts as spread if under about half of it lies in a sphere of 15 atoms' volume. So small a cell can't hold a shallow, hydrogen-like state. A state with no unpaired electron is spin-restricted. Each method has its own state of each charge, which is the lowest that it found, except that one with a spread carrier has to be 0.7 eV lower to count, and one with a carrier trapped elsewhere 0.5 eV. Charges that weren't tried can be lower, as the film itself can trap further carriers. A bond is any contact within 0.45 Å of the covalent radii's sum that no third atom bridges at over 80°. Formation energies have the Fermi level at the method's own valence edge, and exchange atoms with graphite. They leave out what the glass itself gained, where undoing the defect shows a gain. If the C held all the change, its formal valence would be the charge. An atom's spin or share is that in its Voronoi cell.", "charges_tried": ["+4", "+3", "+2", "+1", "0", "−1", "−2", "−3", "−4"], "site": "5 of 6", "caution": "Some of these results are doubtful; see the notes after them.", "place_angstrom": [11.16, 12.56, 6.84], "the_host_cells_atoms_by_number_of_bonds_in_r2scan": {"La": {"5": 8, "6": 17, "7": 15, "8": 2}, "O": {"3": 3, "4": 47, "5": 12, "6": 1}}, "structure_before_relaxing_made_from_the_r2scan_host": {"lattice_angstrom": [[12.421, 0.421, 0.186], [0.425, 12.312, 0.241], [0.185, 0.238, 12.143]], "positions_angstrom": {"La1": [4.16, 7.69, 5.84], "La2": [9.65, 11.9, 9.86], "La3": [10.95, 7.91, 4.19], "La4": [7.41, 8.99, 4.88], "La5": [1.46, 9.87, 4.12], "La6": [0.98, 8.54, 7.6], "La7": [1.62, 6.64, 2.17], "La8": [3.49, 9.17, 10.96], "La9": [10.35, 8.55, 9.67], "La10": [2.48, 11.75, 0.96], "La11": [3.89, 10.97, 7.68], "La12": [0.43, 1.17, 6.45], "La13": [2.88, 1.97, 9.9], "La14": [11.09, 0.85, 3.43], "La15": [5.96, 11.67, 10.76], "La16": [8.38, 11.49, 2.75], "La17": [4.83, 6.02, 12.04], "La18": [8.47, 5.75, 6.68], "La19": [6.52, 2.39, 9.13], "La20": [6.88, 8.6, 8.55], "La21": [10.77, 6.17, 0.32], "La22": [4.8, 8.68, 2.32], "La23": [4.47, 5.54, 8.35], "La24": [11.04, 4.44, 4.1], "La25": [4.81, 12.5, 3.65], "La26": [1.34, 4.95, 6.2], "La27": [11.62, 10.38, 1.04], "La28": [1.58, 5.58, 10.2], "La29": [1.01, 11.6, 9.94], "La30": [7.2, 2.44, 3.92], "La31": [7.65, 8.65, 12.23], "La32": [7.83, 6.08, 2.73], "La33": [10.48, 10.85, 6.29], "La34": [9.29, 2.31, 6.63], "La35": [1.57, 3.12, 1.08], "La36": [8.09, 5.39, 10.48], "La37": [11.13, 4.41, 8.86], "La38": [4.08, 2.4, 6.28], "La39": [5.24, 2.47, 0.69], "La40": [7.07, 12.0, 6.69], "La41": [11.02, 2.14, 12.18], "La42": [4.62, 4.96, 3.65], "O43": [3.0, 7.71, 3.79], "O44": [6.21, 4.19, 10.94], "O45": [0.93, 1.55, 11.61], "O46": [8.65, 6.51, 12.48], "O47": [6.22, 6.57, 7.38], "O48": [10.91, 5.13, 6.61], "O49": [0.17, 11.58, 5.33], "O50": [8.94, 6.93, 8.77], "O51": [10.26, 6.12, 2.58], "O52": [5.58, 9.43, 6.55], "O53": [8.47, 3.92, 8.38], "O54": [4.4, 3.28, 8.46], "O55": [2.92, 3.92, 11.28], "O56": [3.86, 4.99, 5.91], "O57": [12.84, 6.0, 4.26], "O58": [6.54, 7.21, 10.6], "O59": [2.16, 9.82, 9.03], "O60": [6.74, 2.1, 6.32], "O61": [6.37, 0.97, 2.03], "O62": [1.81, 2.81, 5.64], "O63": [5.86, 7.16, 4.21], "O64": [1.36, 10.24, 11.85], "O65": [5.23, 9.75, 0.22], "O66": [5.13, 9.86, 9.39], "O67": [8.86, 0.67, 4.42], "O68": [4.46, 12.48, 5.9], "O69": [12.52, 8.84, 2.68], "O70": [11.47, 10.37, 8.65], "O71": [3.43, 11.86, 10.85], "O72": [0.65, 5.27, 0.39], "O73": [5.96, 6.87, 1.39], "O74": [3.56, 6.82, 10.21], "O75": [2.58, 9.47, 6.21], "O76": [9.76, 10.01, 4.17], "O77": [1.96, 0.55, 8.1], "O78": [4.83, 2.62, 4.08], "O79": [1.05, 4.01, 8.54], "O80": [11.15, 2.11, 8.19], "O81": [6.52, 4.14, 2.39], "O82": [6.75, 11.35, 4.43], "O83": [8.04, 13.15, 10.68], "O84": [10.39, 4.28, 11.19], "O85": [0.61, 11.32, 2.32], "O86": [4.95, 1.61, 10.93], "O87": [12.11, 9.07, 5.85], "O88": [11.63, 2.87, 2.13], "O89": [8.2, 9.97, 10.22], "O90": [8.64, 4.17, 4.69], "O91": [7.45, 9.22, 2.36], "O92": [10.29, 12.47, 1.75], "O93": [10.29, 8.6, -0.15], "O94": [3.28, 4.7, 1.86], "O95": [2.38, 6.64, 7.57], "O96": [11.16, 2.42, 5.19], "O97": [3.21, 1.4, 1.52], "O98": [11.44, 12.35, 11.29], "O99": [5.79, 12.6, 8.54], "O100": [9.22, 12.53, 7.67], "O101": [3.27, 7.61, 0.82], "O102": [3.46, 10.71, 2.91], "O103": [8.82, 7.14, 4.86], "O104": [11.84, 6.82, 9.96], "O105": [8.43, 9.8, 6.94], "C106": [11.16, 12.56, 6.84]}}, "gap_in_hse06_ev": 4.7, "gap_in_r2scan_ev": 3.69, "levels": [{"charges": "+4/+3", "above_valence_edge_in_hse06_ev": 4.35, "below_conduction_edge_in_hse06_ev": 0.35, "above_valence_edge_in_r2scan_ev": 3.5}, {"charges": "+3/+2", "above_valence_edge_in_hse06_ev": 2.15, "below_conduction_edge_in_hse06_ev": 2.54, "above_valence_edge_in_r2scan_ev": 1.32}, {"charges": "+2/+1", "above_valence_edge_in_hse06_ev": 3.96, "below_conduction_edge_in_hse06_ev": 0.74, "above_valence_edge_in_r2scan_ev": 3.12}, {"charges": "+1/0", "above_valence_edge_in_hse06_ev": 3.22, "below_conduction_edge_in_hse06_ev": 1.48, "above_valence_edge_in_r2scan_ev": 2.33, "notes_on_hse06": ["Here neither charge is the lowest anywhere in the gap."]}, {"charges": "0/−1", "above_valence_edge_in_hse06_ev": 3.49, "below_conduction_edge_in_hse06_ev": 1.21, "above_valence_edge_in_r2scan_ev": 2.74}, {"charges": "−1/−2", "above_valence_edge_in_hse06_ev": 3.85, "below_conduction_edge_in_hse06_ev": 0.85, "above_valence_edge_in_r2scan_ev": 3.09}, {"charges": "−2/−3", "above_valence_edge_in_hse06_ev": 3.6, "below_conduction_edge_in_hse06_ev": 1.1, "above_valence_edge_in_r2scan_ev": 2.93, "notes_on_hse06": ["Here neither charge is the lowest anywhere in the gap."]}, {"charges": "−3/−4", "above_valence_edge_in_hse06_ev": 3.42, "below_conduction_edge_in_hse06_ev": 1.28, "above_valence_edge_in_r2scan_ev": 2.73}, {"charges": "+4/+2", "above_valence_edge_in_hse06_ev": 3.25, "below_conduction_edge_in_hse06_ev": 1.45, "above_valence_edge_in_r2scan_ev": 2.41}, {"charges": "+2/0", "above_valence_edge_in_hse06_ev": 3.59, "below_conduction_edge_in_hse06_ev": 1.11, "above_valence_edge_in_r2scan_ev": 2.73}, {"charges": "−1/−3", "above_valence_edge_in_hse06_ev": 3.72, "below_conduction_edge_in_hse06_ev": 0.97, "above_valence_edge_in_r2scan_ev": 3.01}, {"charges": "−2/−4", "above_valence_edge_in_hse06_ev": 3.51, "below_conduction_edge_in_hse06_ev": 1.19, "above_valence_edge_in_r2scan_ev": 2.83}, {"charges": "+2/−1", "above_valence_edge_in_hse06_ev": 3.55, "below_conduction_edge_in_hse06_ev": 1.14, "above_valence_edge_in_r2scan_ev": 2.73}, {"charges": "−1/−4", "above_valence_edge_in_hse06_ev": 3.62, "below_conduction_edge_in_hse06_ev": 1.08, "above_valence_edge_in_r2scan_ev": 2.92}], "vertical_levels": [{"from_charge": "+3", "to_charge": "+4", "above_valence_edge_in_hse06_ev": 1.91, "below_conduction_edge_in_hse06_ev": 2.78}, {"from_charge": "+2", "to_charge": "+3", "above_valence_edge_in_hse06_ev": -0.08, "below_conduction_edge_in_hse06_ev": 4.78, "notes_on_hse06": ["Here it lies within the valence band."]}, {"from_charge": "+1", "to_charge": "+2", "above_valence_edge_in_hse06_ev": 2.84, "below_conduction_edge_in_hse06_ev": 1.86}, {"from_charge": "0", "to_charge": "+1", "above_valence_edge_in_hse06_ev": 1.66, "below_conduction_edge_in_hse06_ev": 3.03}, {"from_charge": "0", "to_charge": "−1", "above_valence_edge_in_hse06_ev": 4.44, "below_conduction_edge_in_hse06_ev": 0.26}, {"from_charge": "−1", "to_charge": "0", "above_valence_edge_in_hse06_ev": 2.46, "below_conduction_edge_in_hse06_ev": 2.24}, {"from_charge": "−2", "to_charge": "−1", "above_valence_edge_in_hse06_ev": 2.8, "below_conduction_edge_in_hse06_ev": 1.89}, {"from_charge": "−3", "to_charge": "−2", "above_valence_edge_in_hse06_ev": 2.11, "below_conduction_edge_in_hse06_ev": 2.59}, {"from_charge": "−3", "to_charge": "−4", "above_valence_edge_in_hse06_ev": 4.27, "below_conduction_edge_in_hse06_ev": 0.43}, {"from_charge": "−4", "to_charge": "−3", "above_valence_edge_in_hse06_ev": 2.56, "below_conduction_edge_in_hse06_ev": 2.13}], "u_by_charge_in_hse06_ev": {"+3": -2.19, "+2": 1.81, "+1": -0.74, "0": 0.27, "−1": 0.36, "−2": -0.25, "−3": -0.18}, "states_in_hse06": [{"charge": "+4", "unpaired_electrons": 0, "lowest_of_the_charges_tried_at_fermi_levels": "below 3.25 eV", "correction_included_in_hse06_ev": 0.98, "bonds_of_the_added_C": "O at 1.28, O at 1.28, O at 1.31 Å", "unpaired_electrons_tried_in_either_method": [0], "starts": {"HSE06": 1, "r²SCAN": 18}, "largest_force_ev_per_angstrom": 0.009, "relaxed_positions_of_atoms_that_moved_over_0.15_angstrom": {"La1": [4.29, 7.6, 5.84], "La2": [9.52, 12.17, 9.91], "La3": [10.86, 7.99, 4.34], "La4": [7.53, 8.99, 5.06], "La7": [1.62, 6.72, 1.95], "La9": [10.48, 9.01, 9.92], "La12": [0.91, 1.14, 6.11], "La13": [2.72, 1.77, 9.88], "La17": [4.87, 6.13, 11.94], "La18": [7.19, 5.38, 6.12], "La19": [6.25, 2.48, 9.17], "La20": [6.95, 8.74, 8.55], "La21": [10.67, 6.29, 0.47], "La23": [4.27, 5.48, 8.49], "La24": [11.16, 4.41, 3.84], "La25": [4.66, 12.48, 3.7], "La26": [1.65, 5.2, 5.39], "La28": [1.18, 5.56, 10.1], "La29": [0.9, 11.39, 9.91], "La32": [7.77, 5.94, 2.58], "La33": [10.61, 10.98, 6.42], "La34": [9.36, 2.62, 6.6], "La36": [8.0, 5.63, 10.22], "La37": [10.43, 6.25, 7.56], "La38": [4.24, 2.46, 6.24], "La39": [5.12, 2.39, 0.78], "La40": [7.35, 12.21, 6.7], "La41": [11.04, 1.88, 12.16], "La42": [4.56, 4.88, 3.42], "O43": [3.09, 6.82, 3.88], "O44": [6.0, 4.5, 10.43], "O45": [0.78, 1.13, 11.56], "O46": [8.61, 6.35, 12.38], "O47": [6.01, 6.69, 7.64], "O48": [11.76, 6.03, 5.6], "O50": [9.06, 7.41, 9.12], "O51": [10.2, 6.26, 2.67], "O53": [8.7, 4.63, 7.88], "O54": [4.11, 3.21, 8.47], "O55": [2.08, 3.7, 10.93], "O56": [4.57, 4.89, 5.86], "O57": [13.46, 5.06, 3.26], "O58": [6.53, 7.4, 10.64], "O59": [2.26, 9.77, 8.93], "O60": [6.91, 2.49, 6.32], "O62": [2.01, 3.11, 5.96], "O63": [6.24, 6.87, 4.39], "O64": [1.34, 10.08, 11.87], "O68": [3.57, 12.67, 5.75], "O69": [12.56, 8.78, 2.87], "O70": [11.61, 10.58, 8.63], "O72": [0.54, 5.52, 0.18], "O74": [3.22, 6.71, 10.23], "O75": [2.71, 9.35, 6.08], "O76": [9.64, 9.99, 4.36], "O77": [1.61, 0.49, 8.16], "O79": [-0.77, 3.95, 8.71], "O80": [10.62, 2.52, 9.62], "O81": [6.54, 4.05, 2.27], "O82": [6.68, 11.54, 4.6], "O83": [7.86, 13.33, 10.66], "O84": [10.67, 4.34, 10.9], "O89": [8.21, 10.2, 10.39], "O90": [8.67, 4.16, 4.48], "O91": [7.37, 9.24, 2.49], "O93": [10.29, 8.53, 0.09], "O94": [3.62, 4.36, 1.32], "O95": [2.47, 6.5, 7.25], "O96": [11.31, 2.6, 5.32], "O98": [11.29, 12.03, 11.35], "O99": [5.7, 12.74, 8.27], "O100": [9.48, 12.87, 7.71], "O103": [8.91, 7.16, 5.83], "O104": [11.99, 7.42, 9.13], "O105": [8.44, 10.17, 7.12], "C106": [11.4, 16.05, 10.02]}}, {"charge": "+3", "unpaired_electrons": 1, "carriers": "on or beside the defect", "correction_included_in_hse06_ev": 0.6, "bonds_of_the_added_C": "O at 1.33, O at 1.34, O at 1.37, La at 2.90 Å", "atoms_with_most_spin": [{"atom": "C106", "spin": 0.45}, {"atom": "O79", "spin": 0.12, "from_the_added_atom_angstrom": 1.3, "bonds": "C at 1.33, La at 2.48, La at 2.85 Å"}, {"atom": "O84", "spin": 0.1, "from_the_added_atom_angstrom": 1.4, "bonds": "C at 1.37, La at 2.52, La at 2.60, La at 2.81 Å"}], "other_minima": [{"uncorrected_energy_over_this_in_hse06_ev": -0.43, "unpaired_electrons": 1, "carriers": "some trapped elsewhere in the film"}], "unpaired_electrons_tried_in_either_method": [1], "starts": {"HSE06": 2, "r²SCAN": 30}, "largest_force_ev_per_angstrom": 0.031, "relaxed_positions_of_atoms_that_moved_over_0.15_angstrom": {"La2": [9.5, 12.05, 9.97], "La3": [10.86, 7.98, 4.44], "La4": [7.54, 8.99, 5.09], "La7": [1.64, 6.76, 2.01], "La9": [10.44, 8.92, 9.87], "La12": [0.92, 1.16, 6.13], "La13": [2.75, 1.78, 9.89], "La18": [7.18, 5.4, 6.12], "La19": [6.33, 2.47, 9.26], "La21": [10.77, 6.43, 0.6], "La23": [4.17, 5.51, 8.44], "La24": [11.17, 4.41, 3.89], "La25": [4.67, 12.5, 3.69], "La26": [1.67, 5.16, 5.41], "La28": [1.08, 5.43, 10.18], "La29": [0.9, 11.39, 9.93], "La30": [7.2, 2.32, 3.83], "La32": [7.78, 5.93, 2.6], "La33": [10.59, 11.01, 6.44], "La34": [9.31, 2.59, 6.58], "La36": [8.13, 5.46, 10.34], "La37": [10.44, 6.06, 7.68], "La38": [4.28, 2.45, 6.29], "La40": [7.33, 12.16, 6.78], "La42": [4.58, 4.87, 3.43], "O43": [3.1, 6.84, 3.89], "O45": [0.85, 1.26, 11.61], "O46": [8.72, 6.37, 12.44], "O47": [5.89, 6.72, 7.58], "O48": [11.78, 6.03, 5.67], "O50": [9.04, 7.32, 9.11], "O51": [10.2, 6.29, 2.77], "O53": [8.54, 4.57, 7.83], "O54": [4.24, 3.23, 8.52], "O55": [2.3, 3.75, 10.97], "O56": [4.52, 4.87, 5.85], "O57": [13.49, 5.05, 3.31], "O60": [6.87, 2.38, 6.31], "O62": [2.02, 3.13, 6.15], "O63": [6.22, 6.91, 4.37], "O64": [1.31, 10.1, 11.89], "O65": [5.36, 9.68, 0.22], "O67": [8.94, 0.77, 4.62], "O68": [3.56, 12.69, 5.76], "O69": [12.5, 8.78, 2.87], "O70": [11.57, 10.57, 8.68], "O72": [0.65, 5.57, 0.26], "O74": [3.19, 6.72, 10.2], "O75": [2.7, 9.37, 6.09], "O76": [9.62, 9.99, 4.4], "O77": [1.58, 0.49, 8.18], "O79": [-0.87, 3.86, 8.82], "O80": [9.89, 3.25, 10.27], "O82": [6.71, 11.63, 4.63], "O83": [7.79, 13.16, 10.66], "O84": [11.34, 4.69, 11.23], "O87": [12.13, 9.24, 5.9], "O89": [8.17, 10.09, 10.37], "O90": [8.69, 4.11, 4.54], "O91": [7.36, 9.26, 2.48], "O92": [10.23, 12.39, 1.88], "O93": [10.28, 8.64, 0.05], "O94": [3.67, 4.34, 1.36], "O95": [2.48, 6.54, 7.19], "O96": [11.33, 2.62, 5.38], "O98": [11.32, 12.23, 11.35], "O99": [5.64, 12.7, 8.29], "O100": [9.47, 12.87, 7.82], "O103": [8.86, 7.14, 5.82], "O104": [11.99, 7.37, 9.1], "O105": [8.47, 10.13, 7.17], "C106": [11.18, 16.57, 10.32]}}, {"charge": "+2", "unpaired_electrons": 0, "carriers": "on or beside the defect", "lowest_of_the_charges_tried_at_fermi_levels": "above 3.25 eV and below 3.55 eV", "correction_included_in_hse06_ev": 0.31, "bonds_of_the_added_C": "O at 1.29, O at 1.30, La at 3.10 Å", "other_minima": [{"uncorrected_energy_over_this_in_hse06_ev": 0.17, "unpaired_electrons": 0}], "unpaired_electrons_tried_in_either_method": [0, 2], "starts": {"HSE06": 2, "r²SCAN": 52}, "largest_force_ev_per_angstrom": 0.025, "relaxed_positions_of_atoms_that_moved_over_0.15_angstrom": {"La1": [4.22, 7.53, 5.82], "La2": [9.58, 12.04, 9.98], "La3": [10.88, 7.96, 4.37], "La4": [7.5, 8.85, 5.18], "La6": [0.98, 8.35, 7.55], "La7": [1.61, 6.66, 1.87], "La9": [10.35, 8.8, 9.76], "La11": [3.85, 10.89, 7.53], "La12": [0.83, 1.1, 6.15], "La13": [2.87, 1.83, 9.72], "La16": [8.24, 11.34, 2.93], "La17": [4.94, 6.13, 11.86], "La18": [6.91, 5.14, 6.26], "La19": [6.47, 2.55, 9.2], "La20": [6.78, 8.48, 8.63], "La21": [10.74, 6.38, 0.64], "La23": [3.74, 5.4, 8.54], "La24": [11.1, 4.34, 3.87], "La25": [4.66, 12.47, 3.66], "La26": [1.63, 5.06, 5.37], "La28": [0.21, 4.78, 10.0], "La29": [0.86, 11.46, 9.78], "La30": [7.2, 2.28, 3.86], "La33": [10.52, 10.96, 6.41], "La34": [9.39, 2.47, 6.58], "La36": [8.27, 5.45, 10.54], "La37": [10.19, 6.01, 7.41], "La38": [4.22, 2.39, 6.22], "La40": [7.26, 12.06, 6.83], "La41": [11.18, 2.32, 11.99], "La42": [4.57, 4.87, 3.32], "O43": [3.08, 6.86, 3.74], "O44": [6.37, 4.21, 10.98], "O45": [1.02, 1.72, 11.67], "O47": [5.74, 6.56, 7.61], "O48": [11.73, 5.99, 5.55], "O50": [8.96, 7.17, 9.03], "O51": [10.19, 6.25, 2.81], "O53": [8.41, 4.34, 8.01], "O55": [2.24, 4.07, 9.83], "O56": [4.35, 4.8, 5.7], "O57": [13.55, 4.95, 3.29], "O58": [6.72, 7.28, 10.75], "O59": [2.17, 9.77, 8.88], "O60": [6.8, 2.4, 6.29], "O62": [1.96, 3.06, 6.23], "O63": [6.18, 6.73, 4.5], "O65": [5.39, 9.71, 0.24], "O67": [8.93, 0.66, 4.62], "O68": [3.5, 12.64, 5.68], "O69": [12.5, 8.7, 2.76], "O70": [11.51, 10.53, 8.7], "O72": [0.55, 5.18, 0.18], "O73": [5.81, 6.71, 1.6], "O74": [3.65, 6.98, 10.15], "O75": [2.64, 9.33, 6.05], "O76": [9.56, 9.9, 4.47], "O77": [1.83, 0.39, 8.11], "O78": [4.83, 2.49, 3.95], "O79": [-1.01, 3.5, 8.05], "O80": [11.38, 1.74, 8.41], "O81": [6.64, 4.03, 2.43], "O82": [6.64, 11.56, 4.68], "O83": [7.89, 13.22, 10.66], "O84": [10.55, 4.67, 11.34], "O88": [11.53, 2.8, 2.04], "O89": [8.23, 10.09, 10.38], "O90": [8.75, 4.02, 4.68], "O91": [7.33, 9.09, 2.58], "O92": [10.17, 12.12, 1.94], "O94": [3.68, 4.27, 1.19], "O95": [2.35, 6.54, 7.05], "O96": [11.34, 2.52, 5.24], "O99": [5.61, 12.67, 8.32], "O100": [9.3, 12.77, 7.81], "O102": [3.4, 10.58, 2.84], "O103": [8.84, 7.01, 5.79], "O104": [11.86, 7.14, 8.95], "O105": [8.41, 9.99, 7.19], "C106": [12.05, 15.19, 9.22]}}, {"charge": "+1", "unpaired_electrons": 1, "carriers": "on or beside the defect", "correction_included_in_hse06_ev": 0.09, "bonds_of_the_added_C": "O at 1.34, O at 1.36, La at 2.83 Å", "atoms_with_most_spin": [{"atom": "C106", "spin": 0.37}, {"atom": "O80", "spin": 0.1, "from_the_added_atom_angstrom": 1.3, "bonds": "C at 1.34, La at 2.62, La at 2.77, La at 2.82, La at 3.16 Å"}], "other_minima": [{"uncorrected_energy_over_this_in_hse06_ev": 0.2, "unpaired_electrons": 1}], "unpaired_electrons_tried_in_either_method": [1], "starts": {"HSE06": 2, "r²SCAN": 45}, "largest_force_ev_per_angstrom": 0.027, "relaxed_positions_of_atoms_that_moved_over_0.15_angstrom": {"La1": [4.21, 7.55, 5.81], "La2": [9.65, 12.14, 9.91], "La3": [10.88, 7.95, 4.36], "La4": [7.5, 8.87, 5.17], "La6": [0.96, 8.36, 7.53], "La7": [1.62, 6.66, 1.84], "La9": [10.34, 8.83, 9.73], "La11": [3.85, 10.9, 7.51], "La12": [0.77, 1.12, 6.19], "La13": [2.89, 1.83, 9.71], "La16": [8.26, 11.36, 2.93], "La17": [4.95, 6.14, 11.85], "La18": [6.88, 5.15, 6.26], "La19": [6.49, 2.58, 9.22], "La20": [6.78, 8.48, 8.61], "La21": [10.76, 6.39, 0.65], "La23": [3.71, 5.41, 8.52], "La24": [11.08, 4.33, 3.87], "La25": [4.66, 12.48, 3.67], "La26": [1.63, 5.08, 5.34], "La28": [0.14, 4.73, 9.92], "La29": [0.87, 11.48, 9.75], "La33": [10.52, 10.98, 6.36], "La34": [9.42, 2.53, 6.69], "La36": [8.29, 5.45, 10.54], "La37": [10.18, 5.98, 7.41], "La40": [7.24, 12.07, 6.83], "La41": [11.14, 2.33, 11.89], "La42": [4.57, 4.89, 3.32], "O43": [3.06, 6.85, 3.73], "O44": [6.39, 4.21, 11.02], "O45": [1.02, 1.73, 11.63], "O46": [8.66, 6.59, 12.62], "O47": [5.71, 6.58, 7.59], "O48": [11.73, 5.98, 5.55], "O50": [8.96, 7.18, 9.02], "O51": [10.18, 6.25, 2.82], "O53": [8.3, 4.41, 8.01], "O55": [2.19, 4.06, 9.75], "O56": [4.33, 4.81, 5.7], "O57": [13.52, 4.97, 3.27], "O58": [6.73, 7.3, 10.74], "O59": [2.17, 9.77, 8.87], "O60": [6.8, 2.37, 6.3], "O62": [1.94, 3.08, 6.22], "O63": [6.16, 6.76, 4.49], "O65": [5.42, 9.72, 0.23], "O68": [3.51, 12.64, 5.67], "O69": [12.49, 8.68, 2.74], "O70": [11.52, 10.53, 8.67], "O72": [0.56, 5.18, 0.14], "O73": [5.78, 6.69, 1.61], "O74": [3.65, 6.98, 10.14], "O75": [2.63, 9.34, 6.03], "O76": [9.57, 9.88, 4.45], "O77": [1.88, 0.4, 8.1], "O78": [4.83, 2.49, 3.96], "O79": [-1.24, 3.41, 8.14], "O80": [11.46, 1.62, 8.34], "O81": [6.66, 4.06, 2.47], "O82": [6.62, 11.53, 4.68], "O83": [7.83, 13.14, 10.57], "O84": [10.55, 4.75, 11.36], "O87": [12.1, 9.22, 5.85], "O88": [11.53, 2.83, 2.03], "O89": [8.3, 10.1, 10.35], "O90": [8.76, 4.03, 4.75], "O91": [7.34, 9.07, 2.56], "O92": [10.17, 12.09, 1.91], "O94": [3.66, 4.29, 1.19], "O95": [2.34, 6.55, 7.03], "O96": [11.31, 2.52, 5.25], "O99": [5.57, 12.68, 8.3], "O100": [9.31, 12.76, 7.71], "O102": [3.41, 10.59, 2.82], "O103": [8.83, 7.02, 5.78], "O104": [11.85, 7.12, 8.91], "O105": [8.4, 10.0, 7.15], "C106": [11.69, 15.03, 9.33]}}, {"charge": "0", "unpaired_electrons": 2, "carriers": "on or beside the defect", "bonds_of_the_added_C": "O at 1.28, La at 2.70, La at 2.96, La at 3.13 Å", "atoms_with_most_spin": [{"atom": "C106", "spin": 1.18}, {"atom": "O80", "spin": 0.37, "from_the_added_atom_angstrom": 1.3, "bonds": "C at 1.28, La at 2.60, La at 2.60, La at 2.81 Å"}], "other_minima": [{"uncorrected_energy_over_this_in_hse06_ev": 0.26, "unpaired_electrons": 0}], "unpaired_electrons_tried_in_either_method": [0, 2], "starts": {"HSE06": 4, "r²SCAN": 32}, "largest_force_ev_per_angstrom": 0.05, "relaxed_positions_of_atoms_that_moved_over_0.15_angstrom": {"La12": [0.75, 0.99, 6.16], "La37": [11.14, 4.68, 8.94], "La40": [7.19, 11.99, 6.79], "O45": [1.01, 1.54, 11.78], "O68": [3.67, 12.6, 5.75], "O79": [1.02, 4.27, 8.55], "O80": [11.79, 2.25, 9.61], "O81": [6.54, 4.18, 2.53], "O82": [6.71, 11.51, 4.57], "O83": [7.94, 13.04, 10.41], "O90": [8.73, 4.06, 4.86], "O91": [7.34, 9.34, 2.37], "O95": [2.44, 6.74, 7.42], "O99": [5.6, 12.67, 8.37], "O100": [9.35, 12.47, 7.58], "C106": [11.65, 14.13, 8.78]}}, {"charge": "−1", "unpaired_electrons": 1, "carriers": "on or beside the defect", "lowest_of_the_charges_tried_at_fermi_levels": "above 3.55 eV and below 3.62 eV", "correction_included_in_hse06_ev": 0.01, "bonds_of_the_added_C": "O at 1.35, La at 2.61, La at 2.73 Å", "atoms_with_most_spin": [{"atom": "C106", "spin": 0.62}, {"atom": "O80", "spin": 0.18, "from_the_added_atom_angstrom": 1.4, "bonds": "C at 1.35, La at 2.42, La at 2.56, La at 2.59 Å"}], "unpaired_electrons_tried_in_either_method": [1, 3], "starts": {"HSE06": 2, "r²SCAN": 37}, "largest_force_ev_per_angstrom": 0.014, "relaxed_positions_of_atoms_that_moved_over_0.15_angstrom": {"La2": [9.7, 11.63, 9.95], "La9": [10.33, 8.3, 9.98], "La12": [0.7, 0.97, 6.19], "La15": [5.92, 11.64, 10.62], "La21": [10.77, 5.51, 0.52], "La28": [1.6, 5.59, 10.36], "La29": [1.06, 11.78, 9.91], "La30": [7.22, 2.4, 4.1], "La32": [7.69, 6.09, 2.94], "La34": [9.48, 2.2, 6.75], "La38": [3.96, 2.29, 6.42], "La40": [7.23, 12.0, 6.86], "La41": [11.11, 2.04, 12.08], "La42": [4.53, 4.79, 3.77], "O44": [6.32, 4.18, 11.12], "O45": [1.08, 1.53, 11.83], "O46": [9.17, 6.95, 11.84], "O49": [0.07, 11.48, 5.22], "O51": [10.04, 6.04, 2.63], "O59": [2.11, 9.95, 8.93], "O60": [6.95, 2.06, 6.5], "O68": [3.63, 12.55, 5.72], "O70": [11.28, 9.98, 8.61], "O73": [6.2, 6.89, 1.28], "O77": [2.07, 0.72, 8.07], "O78": [4.86, 2.51, 4.31], "O79": [1.09, 4.26, 8.57], "O80": [11.96, 2.2, 9.64], "O81": [6.48, 4.14, 2.61], "O82": [6.75, 11.53, 4.62], "O83": [8.0, 13.0, 10.41], "O84": [10.18, 4.08, 11.27], "O88": [11.56, 3.08, 2.06], "O89": [7.89, 10.0, 10.12], "O91": [7.27, 9.41, 2.39], "O93": [9.91, 9.48, -0.3], "O95": [2.37, 6.77, 7.42], "O99": [5.59, 12.67, 8.36], "O100": [9.38, 12.38, 7.67], "O104": [11.77, 6.58, 10.32], "C106": [11.84, 14.13, 8.7]}}, {"charge": "−2", "unpaired_electrons": 0, "carriers": "on or beside the defect", "correction_included_in_hse06_ev": 0.11, "bonds_of_the_added_C": "O at 1.46, La at 2.48, La at 2.59, La at 2.75, La at 2.91 Å", "other_minima": [{"uncorrected_energy_over_this_in_hse06_ev": 0.12, "unpaired_electrons": 0}, {"uncorrected_energy_over_this_in_hse06_ev": 0.55, "unpaired_electrons": 2}], "unpaired_electrons_tried_in_either_method": [0, 2], "starts": {"HSE06": 4, "r²SCAN": 50}, "largest_force_ev_per_angstrom": 0.015, "relaxed_positions_of_atoms_that_moved_over_0.15_angstrom": {"La2": [9.77, 11.98, 9.73], "La34": [9.41, 2.29, 6.82], "La41": [11.1, 2.12, 11.99], "O45": [1.05, 1.51, 11.82], "O67": [8.87, 0.68, 4.22], "O70": [11.36, 10.2, 8.54], "O77": [2.07, 0.62, 8.01], "O79": [1.11, 4.22, 8.53], "O80": [11.99, 2.16, 9.68], "O83": [8.0, 13.07, 10.56], "O95": [2.41, 6.75, 7.41], "O98": [11.45, 12.17, 11.31], "O100": [9.22, 12.44, 7.53], "C106": [11.52, 14.12, 8.83]}}, {"charge": "−3", "unpaired_electrons": 1, "carriers": "on or beside the defect", "correction_included_in_hse06_ev": 0.4, "bonds_of_the_added_C": "La at 2.46, La at 2.52, La at 2.65, La at 2.85, La at 3.14 Å", "atoms_with_most_spin": [{"atom": "C106", "spin": 0.79}], "unpaired_electrons_tried_in_either_method": [1], "starts": {"HSE06": 1, "r²SCAN": 42}, "largest_force_ev_per_angstrom": 0.037, "relaxed_positions_of_atoms_that_moved_over_0.15_angstrom": {"La2": [9.77, 11.75, 9.93], "La6": [0.9, 8.62, 7.77], "La9": [10.43, 8.35, 10.01], "La12": [0.65, 0.97, 6.3], "La13": [3.26, 1.97, 10.02], "La14": [11.71, 0.97, 3.17], "La15": [5.96, 11.5, 10.62], "La16": [8.49, 11.55, 3.04], "La18": [8.53, 5.63, 6.79], "La19": [6.81, 2.19, 8.91], "La21": [10.77, 5.14, 0.7], "La24": [10.93, 4.36, 4.23], "La25": [4.22, 12.76, 3.7], "La26": [1.16, 5.05, 6.35], "La29": [1.07, 12.07, 10.07], "La30": [7.02, 2.37, 4.01], "La32": [7.67, 6.04, 2.98], "La34": [9.34, 2.05, 6.46], "La35": [1.9, 2.95, 1.04], "La36": [8.19, 5.46, 10.38], "La37": [11.13, 3.81, 8.88], "La38": [3.98, 2.4, 6.44], "La39": [5.87, 2.26, 0.49], "La41": [9.76, 1.82, 12.35], "La42": [4.44, 4.91, 3.78], "O44": [6.43, 4.31, 11.26], "O45": [1.69, 1.46, 14.73], "O46": [9.41, 6.86, 11.77], "O48": [10.91, 4.91, 6.73], "O49": [0.19, 11.44, 5.16], "O51": [10.0, 6.02, 2.67], "O52": [5.58, 9.56, 6.35], "O54": [4.67, 3.34, 8.49], "O55": [3.19, 4.05, 11.23], "O59": [2.03, 10.17, 8.98], "O61": [7.64, 1.44, 1.77], "O62": [1.71, 2.98, 5.93], "O64": [1.46, 10.38, 11.82], "O66": [5.01, 9.75, 9.27], "O67": [8.77, 0.35, 4.93], "O68": [3.52, 12.64, 5.85], "O69": [12.43, 8.69, 2.64], "O70": [11.11, 10.1, 8.58], "O71": [3.67, 11.82, 10.88], "O72": [0.6, 5.11, 0.39], "O73": [6.27, 6.9, 1.31], "O76": [9.67, 9.84, 4.29], "O77": [2.12, 0.84, 8.23], "O78": [4.65, 2.63, 4.21], "O79": [0.8, 4.28, 8.66], "O80": [13.84, 1.93, 11.72], "O81": [6.4, 4.18, 2.64], "O82": [6.53, 12.27, 4.25], "O83": [8.58, 13.46, 11.07], "O84": [10.17, 3.99, 11.12], "O85": [0.75, 11.04, 2.28], "O86": [5.41, 1.52, 10.7], "O88": [10.99, 3.16, 2.03], "O89": [7.89, 10.07, 10.16], "O90": [8.62, 4.03, 4.84], "O91": [7.29, 9.44, 2.52], "O92": [10.47, 12.19, 2.03], "O93": [9.9, 9.52, -0.32], "O96": [11.27, 2.29, 5.09], "O97": [3.87, 1.39, 1.19], "O98": [11.41, 12.5, 11.44], "O99": [5.64, 12.58, 8.34], "O100": [8.68, 12.79, 8.16], "O104": [12.57, 7.76, 9.9], "O105": [8.34, 9.96, 6.87], "C106": [11.69, 13.71, 8.41]}}, {"charge": "−4", "unpaired_electrons": 0, "carriers": "on or beside the defect", "lowest_of_the_charges_tried_at_fermi_levels": "above 3.62 eV", "correction_included_in_hse06_ev": 0.74, "bonds_of_the_added_C": "La at 2.42, La at 2.51, La at 2.55, La at 2.78, La at 2.89 Å", "unpaired_electrons_tried_in_either_method": [0], "starts": {"HSE06": 1, "r²SCAN": 42}, "largest_force_ev_per_angstrom": 0.004, "relaxed_positions_of_atoms_that_moved_over_0.15_angstrom": {"La2": [9.9, 11.96, 9.8], "La6": [0.89, 8.62, 7.78], "La9": [10.38, 8.43, 10.04], "La12": [0.61, 0.97, 6.3], "La13": [3.28, 1.95, 10.02], "La14": [11.73, 0.98, 3.16], "La15": [6.01, 11.49, 10.61], "La16": [8.5, 11.56, 3.05], "La18": [8.55, 5.64, 6.8], "La19": [6.8, 2.22, 8.92], "La21": [10.77, 5.15, 0.69], "La24": [10.92, 4.36, 4.23], "La25": [4.22, 12.78, 3.69], "La26": [1.13, 5.02, 6.37], "La29": [1.06, 12.09, 10.07], "La30": [7.03, 2.38, 4.04], "La31": [7.78, 8.74, 12.26], "La32": [7.68, 6.01, 3.01], "La34": [9.39, 2.05, 6.53], "La35": [1.9, 2.96, 1.02], "La36": [8.19, 5.47, 10.38], "La37": [11.1, 3.71, 8.91], "La38": [3.98, 2.41, 6.45], "La39": [5.88, 2.27, 0.5], "La41": [9.77, 1.83, 12.37], "La42": [4.43, 4.91, 3.78], "O44": [6.42, 4.31, 11.27], "O45": [1.71, 1.47, 14.72], "O46": [9.39, 6.85, 11.77], "O48": [10.88, 4.88, 6.7], "O49": [0.2, 11.44, 5.15], "O51": [10.0, 6.03, 2.67], "O52": [5.57, 9.56, 6.35], "O54": [4.66, 3.35, 8.5], "O55": [3.17, 4.05, 11.21], "O57": [12.68, 6.0, 4.28], "O59": [2.03, 10.17, 8.99], "O60": [6.57, 2.16, 6.34], "O61": [7.65, 1.44, 1.78], "O62": [1.71, 2.98, 5.91], "O64": [1.48, 10.38, 11.82], "O66": [5.03, 9.76, 9.27], "O67": [8.75, 0.34, 4.95], "O68": [3.61, 12.62, 5.87], "O69": [12.46, 8.7, 2.66], "O70": [11.13, 10.12, 8.57], "O71": [3.7, 11.82, 10.89], "O72": [0.6, 5.12, 0.38], "O73": [6.27, 6.89, 1.33], "O76": [9.67, 9.84, 4.28], "O77": [2.11, 0.84, 8.23], "O78": [4.64, 2.64, 4.2], "O79": [0.81, 4.25, 8.66], "O80": [13.85, 1.93, 11.71], "O81": [6.38, 4.17, 2.63], "O82": [6.53, 12.29, 4.23], "O83": [8.61, 13.5, 11.07], "O84": [10.14, 3.97, 11.18], "O85": [0.78, 11.04, 2.29], "O86": [5.43, 1.51, 10.71], "O88": [11.01, 3.16, 2.03], "O89": [7.93, 10.02, 10.17], "O91": [7.27, 9.45, 2.54], "O92": [10.48, 12.19, 2.07], "O93": [9.9, 9.42, -0.16], "O96": [11.26, 2.29, 5.07], "O97": [3.88, 1.4, 1.17], "O98": [11.44, 12.47, 11.51], "O99": [5.62, 12.58, 8.37], "O100": [8.58, 12.81, 8.14], "O102": [3.56, 10.59, 2.92], "O104": [12.53, 7.77, 9.9], "O105": [8.33, 9.98, 6.85], "C106": [11.57, 13.71, 8.44]}}], "notes_on_the_results": {"caution": ["This cell began to crystallise in the search, at one charge or more, by the strength of its Bragg reflections. So its levels and bonds needn't be an amorphous film's, and its searched states are given no formation energy."]}}